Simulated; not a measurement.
{"formula": "Eu2MgH6", "space_group": "P-3m1", "property": "magnetic ground state among collinear orders", "method": {"name": "r²SCAN", "program": "dft", "known_error": "On compounds whose moments are Eu's in our tests, it told rightly whether a magnet has a net moment or is an antiferromagnet in 40 of 65, gave a net moment to 25 of the 51 antiferromagnets, and gave moments to all 6 that have no magnetic order. Its competing phases and elements may have used one too. Put on one zero, their energies agreed within 0.13 meV per atom in nine of ten, but about one magnetic run in fifty ended in another state."}, "notes": ["The moments are spins alone, and a site's is that within a sphere whose radius is about 0.4 of its atom's shortest bond.", "r²SCAN can make the volume of a compound of divalent Eu 5% too small.", "r²SCAN puts europium's filled 4f states too high, so the real gap may be much wider than r²SCAN's."], "caution": "Some of these results are doubtful; see the notes after them.", "values": {"magnetic_order": "ferromagnetic", "kind_of_order_is_decided_in_this_method": true, "net_moment_μB_per_formula_unit": 14.0, "magnetisation_T": 1.6, "site_moments_μB": {"Eu": 6.7}, "list_of_orders": [{"order": "parallel spins", "energy_meV_per_magnetic_atom": 0}, {"order": "spins opposed in 1/6 of the Eu–Eu pairs at 3.66 Å and 1/3 at 3.76 Å", "energy_meV_per_magnetic_atom": 14.2}, {"order": "spins opposed in none of the Eu–Eu pairs at 3.66 Å and all at 3.76 Å", "energy_meV_per_magnetic_atom": 17.1}, {"order": "spins opposed in 1/3 of the Eu–Eu pairs at 3.66 Å and 1/3 at 3.76 Å", "energy_meV_per_magnetic_atom": 19.5}, {"order": "spins opposed in all of the Eu–Eu pairs at 3.66 Å and none at 3.76 Å", "energy_meV_per_magnetic_atom": 24}]}, "structure": {"cell": {"a": 5.382, "c": 4.068}, "sites": [["Eu", "2d", "1/3", "2/3", 0.2612], ["Mg", "1a", 0, 0, 0], ["H", "6i", 0.1797, 0.8203, 0.7627]], "relaxed_in": "r²SCAN", "starting_structure": "a calculated one from the Materials Project"}, "measured": ["The measured magnetic order is ferromagnetic, at low temperature (Kohlmann et al., Journal of Alloys and Compounds, 2001).", "A real order can be non-collinear, or repeat over a longer distance than any of the few arrangements that are calculated."], "ground_state": {"method": "r²SCAN", "program": "dft", "energy_above_hull_meV_per_atom": 7}, "notes_on_the_results": {"notes": ["By their coarse meshes of k-points, the list's energies can be several meV off.", "This is the lowest state found from nine collinear starts. The list's distances and energies, per Eu, are from rougher runs with fewer k-points, on the structure relaxed from parallel spins. With the full k-points, and relaxed only where that promised a gain, the best other state of short period lies 17.2 meV per Eu higher. An order that turns over less often, as with two layers up and two down, lies closer to parallel spins, at +14.2 meV per Eu in the rougher runs, but isn't counted as the best other state. The list leaves out further states, from +26 up."]}}